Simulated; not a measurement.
{"formula": "Y4As2PS", "space_group": "P2/m", "property": "optical response and colour of a metal", "method": {"name": "r²SCAN", "program": "dft", "known_error": "In our tests on 21 metals, its reflectance near 633 nm missed the measured one by 4 percentage points in the median, but by 19 to 28 in copper, TiN and AuAl₂, and in an earlier test by 38 in VN."}, "notes": ["The spectrum is that of independent particles, without local fields or spin–orbit coupling. The free electrons' damping isn't calculated, but taken as 0.1 eV. The transitions between bands are smeared by 0.1 eV, and their lifetimes, which would smooth peaks and dips, are left out.", "A reflectance is a flat surface's at normal incidence, and the colour is that of its mirror reflection in daylight. They and ε are means over polarisations. The film is free-standing and has that mean ε, and the sunlight is AM1.5G. The sphere is far smaller than the wavelength, and a value for a range is a mean over photon energy.", "The lowest plasmon is taken as the first energy at which ε₁ rises through zero with an ε₂ under 2, or under 5 if that zero is sharp. The strongest peak of energy loss can lie far higher."], "structure": {"cell": {"a": 6.992, "b": 4.048, "c": 7.001, "beta": 109.45}, "sites": [["Y", "2m", 0.2542, 0, 0.7546], ["Y", "2n", 0.2513, 0.5, 0.2466], ["As", "1a", 0, 0, 0], ["As", "1f", 0, 0.5, 0.5], ["P", "1e", 0.5, 0.5, 0], ["S", "1g", 0.5, 0, 0.5]], "relaxed_in": "r²SCAN", "starting_structure": "a calculated one from the Alexandria database"}, "values": {"unscreened_plasma_energy_of_free_electrons_eV": 3.96, "polarisation_of_plasmon_and_onset": "none, as they are those of the mean ε", "lowest_plasmon_eV": 1.22, "interband_onset_eV": null, "width_of_clear_window_above_plasmon_eV": 0.3, "reflectance_percent": {"450 nm": 33, "550 nm": 30, "633 nm": 27, "650 nm": 27}, "permittivity_at_633_nm": {"ε1": 7.8, "ε2": 5.0}, "interband_ε2": {"0.5 eV": 2.2, "0.75 eV": 0.58, "1 eV": 0.31, "1.25 eV": 0.23, "1.5 eV": 0.82, "2 eV": 4.8, "3 eV": 8.0, "5 eV": 8.5}, "colour_CIELAB": {"L*": 61, "a*": -2, "b*": -4, "C*": 4}, "sunlight_absorbed_by_an_opaque_piece_percent": 62, "daylight_through_a_10_nm_film_percent": 52, "width_of_hyperbolic_range_eV": 0.0, "absorption_of_a_small_sphere_in_water_um2_per_um3": {"400 to 700 nm": 10, "700 to 1350 nm": 14}, "mean_interband_ε2_from_800_to_2500_nm": 0.58}, "ground_state": {"method": "r²SCAN", "program": "dft", "energy_above_hull_meV_per_atom": 10, "magnetic_order": "none"}, "notes_on_the_results": {"notes": ["With the transitions between bands, the lowest plasmon lies at 1.22 eV, where the mean ε₁ rises through zero and ε₂, with the free electrons' part, is 1.1.", "Up to 8 eV, the mean ε₂ of the transitions between bands has a local peak of 8.6 at 4.6 eV. It is already over 1 at 0.3 eV, the lowest energy that is looked at, so no onset is given. But it falls under 1 higher up. Counting only energies below 5 eV, it stays there longest from 0.63 eV, and that stretch ends at 1.52 eV. It stays under 1 from the plasmon up to 1.52 eV, which is a clear window of 0.30 eV.", "Between 0.5 and 5 eV, a small sphere of it in water absorbs with its most prominent peak at 1.08 eV, where its cross-section for each volume is 75 μm² per μm³ and ε is −3.3 + 1.5i for the polarisation that absorbs most. The sphere's plasmon needs ε₁ near −3.5 and a small ε₂.", "From 6.28 eV to 6.57 eV, ε₁ is negative for one polarisation and positive for another. But to count as hyperbolic it has to be larger in size than ε₂ in both, and no such range is 0.05 eV wide. Within that stretch it comes nearest at 6.45 eV, where ε is −0.25 + 7.6i at 21° from c and 0.22 + 7.4i at 40° from a."]}, "run_times": {"this_property": ["r²SCAN single point with independent-particle optics (8 atoms, 336 k-points, 168-point k-mesh for the optics, 117 bands, k·p interpolation between the k-points): 94 s on 4 vCPUs (AMD EPYC)."]}}